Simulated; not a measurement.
{"formula": "Mg4SnBi", "space_group": "C2/m", "property": "plasma frequency and Fermi velocity", "method": {"name": "r²SCAN", "program": "The DFT code and BoltzTraP2 26.3.1", "known_error": "In our tests on 28 metals, its plasma frequencies missed the measured ones by 13% in the median and were mostly too high, most of all in the magnets Fe and FeSn, at 1.7 and 2.6 times the measured."}, "notes": ["BoltzTraP2 interpolated the bands from 372 irreducible k-points. The sums over the Fermi surface are at 300 K, without spin–orbit coupling. The plasma frequency is Drude's, unscreened. All electrons are taken to have one mean free path λ, which isn't calculated. Correlations that make electrons heavier are left out."], "structure": {"cell": {"a": 6.84, "b": 6.734, "c": 7.147, "beta": 94.3}, "sites": [["Mg", "8j", 0.2487, 0.2383, 0.7652], ["Sn", "2a", 0, 0, 0], ["Bi", "2d", 0, 0.5, 0.5]], "relaxed_in": "r²SCAN", "starting_structure": "a calculated one from the Alexandria database"}, "values": {"plasma_frequency_eV": 4.46, "rms_fermi_velocity_1e5_m_per_s": 7.55, "resistivity_times_mean_free_path_1e-16_ohm_m2": 19.6, "lowest_plasma_frequency_eV": 3.29, "highest_plasma_frequency_eV": 5.78, "resistivity_times_mean_free_path_along_best_axis_1e-16_ohm_m2": 12.7, "resistivity_times_mean_free_path_along_worst_axis_1e-16_ohm_m2": 32.9}, "ground_state": {"method": "r²SCAN", "program": "dft", "energy_above_hull_meV_per_atom": 89, "magnetic_order": "none"}, "notes_on_the_results": {"notes": ["The plasma frequency is 5.78 eV at 6° from [10−1], 3.94 along b and 3.29 at 8° from [101], with a root mean square of 4.46. On their own k-mesh, these sums have 0.37 states per eV and atom at the Fermi level.", "The resistivity times λ is 12.7 × 10⁻¹⁶ Ω m² at 4° from [10−1], 22.9 along b and 32.9 at 6° from [101], with a harmonic mean of 19.6."]}, "run_times": {"this_property": ["r²SCAN single point with band energies (6 atoms, 256 k-points, bands at 141 k-points): 16 s on 4 vCPUs (AMD EPYC).", "r²SCAN single point with band energies, 2 runs (6 atoms, 256 k-points): 9 s (bands at 372 k-points) and 10 s (bands at 320 k-points) on 16 vCPUs (AMD EPYC).", "BoltzTraP2, band interpolation and Boltzmann transport, 2 runs (6 atoms, 4 bands): 7 s (141 irreducible k-points) and 7 s (372 irreducible k-points) on 4 vCPUs (Intel Xeon).", "Together these used 7.1 vCPU-minutes."]}}